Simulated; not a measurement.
{"formula": "Rb2MnTe2", "space_group": "Ibam", "property": "relaxed structure and formation energy", "method": {"name": "r²SCAN+rVV10", "program": "dft", "known_error": "On compounds with a large volume per atom in our tests, it missed measured formation enthalpies by 0.06 eV per atom and volumes by 1.7% on average. Its competing phases and elements may have used one too. Put on one zero, their energies agreed within 0.13 meV per atom in nine of ten, but about one magnetic run in fifty ended in another state."}, "notes": ["A learned potential took the relaxation's first steps, and DFT finished it. No distortion of lower symmetry was looked for, except any that an order of spins or orbitals brings, so the crystal may be unstable against one.", "The values with spin–orbit coupling rest on a further run, with no atom moved and the spins started along c. All the others leave it out.", "The hull is built from a list of measured and predicted phases of these elements, in the same method. Most of those were relaxed by a learned potential and then loosely by DFT, which in a few left the potential's cell as it was.", "In our tests the cohesive energies of 22 transition metals missed by 0.4 eV per atom on average, and a compound carries its elements' errors in proportion.", "The formation energy is relative to bcc Rb, antiferromagnetic δ-Mn (lower in r²SCAN+rVV10 than its usual form) and trigonal Te.", "Our list of phases has no other structure of this formula, so none was compared.", "Without a U, the gap in r²SCAN+rVV10 of a compound with moments on an open d shell can be several times too narrow.", "With spin–orbit coupling a gap in r²SCAN+rVV10 is usually too narrow, so it needn't be nearer the real one than the gap without.", "r²SCAN+rVV10 can choose the wrong magnetic order, or give one to a crystal that really has none."], "structure": {"cell": {"a": 7.63, "b": 14.612, "c": 6.951}, "sites": [["Rb", "8j", 0.173, 0.3558, 0], ["Mn", "4a", 0, 0, 0.25], ["Te", "8j", 0.1921, 0.105, 0]], "relaxed_in": "r²SCAN+rVV10", "before_relaxation": {"source": "a measured one from the Crystallography Open Database", "space_group": "Ibam", "cell": {"a": 7.667, "b": 14.571, "c": 6.996}, "sites": [["Rb", "8j", 0.1704, 0.3549, 0], ["Mn", "4a", 0, 0, 0.25], ["Te", "8j", 0.1932, 0.1052, 0]]}}, "values": {"formation_energy_eV_per_atom": -1.08, "energy_above_hull_meV_per_atom": 0, "cohesive_energy_eV_per_atom": 3.11, "band_gap_eV": 2.65, "gap_is_direct": false, "least_direct_gap_eV": 2.75, "density_g_per_cm3": 4.12, "volume_Å3_per_atom": 38.74, "magnetic_order": "antiferromagnetic", "kind_of_order_is_decided_in_this_method": true, "net_moment_μB_per_formula_unit": 0.0, "formation_energy_with_spin_orbit_eV_per_atom": -1.073, "band_gap_with_spin_orbit_eV": 2.49, "dimensions_of_bonding": 3, "is_polar": false, "nearest_neighbours_Å": {"Mn–Te": 2.74, "Rb–Te": 3.67}, "neighbours": {"Rb": "6 Te at 3.67 to 4.00 Å and 2 Mn at 3.70 Å [RbTe₆ octahedron, angles 66 to 105°]", "Mn": "4 Te at 2.74 Å [MnTe₄ tetrahedron, angles 101 to 115°]", "Te": "2 Mn at 2.74 Å (79° apart) and 6 Rb at 3.67 to 4.00 Å"}, "shortest_distances_of_other_pairs_Å": {"Mn–Mn": 3.48}, "lowest_mixture_of_other_formulas": [{"formula": "Rb6MnTe4", "space_group": "P6_3mc", "share_of_atoms": 0.55, "formation_energy_eV_per_atom": -1.153, "structure_is_by_analogy": true}, {"formula": "Rb2Mn3Te4", "space_group": "Ibam", "share_of_atoms": 0.45, "formation_energy_eV_per_atom": -0.913, "structure_is_from": "the Materials Project"}], "energy_above_that_mixture_meV_per_atom": -34}, "measured": ["Measured at an unlisted temperature: a = 7.667 Å, b = 14.571 Å and c = 6.996 Å (Bronger et al., Zeitschrift für anorganische und allgemeine Chemie 574, 99, 1989; COD 1539898). The relaxed volume is 0.8% smaller. In the measured cell, the relaxed fractional coordinates put every atom within 0.03 Å of its measured place.", "Measured: volume 39.08 Å³/atom (diffraction)."], "notes_on_the_results": {"notes": ["Through its 4 Te, Mn shares edges with 2 Mn. That count leaves out Rb.", "The relaxed crystal is itself among the listed phases, one from the Materials Project, and the Materials Project or the COD lists a sample in its space group.", "The band gap is indirect, from a point near k = (0, 0, 0.42) to the zone-boundary point k = (0, 1, 0). The least direct gap lies at a point near k = (0, 0, 0.47). Here k is in the reciprocal axes of the conventional cell."]}, "run_times": {"relaxation_and_ground_state": ["r²SCAN+rVV10 single point, 5 runs (10 atoms, spin-polarised): from 15 s to 21 s (both of those: 32 k-points, light settings) on 4 vCPUs (AMD EPYC), summing to 88 s.", "r²SCAN+rVV10 single point, 6 runs (20 atoms, spin-polarised, light settings): from 8 s to 13 s (both of those: 16 k-points) on 16 vCPUs (AMD EPYC), summing to 56 s.", "r²SCAN+rVV10 relaxation, 4 runs (10 atoms, spin-polarised): from 8 s (96 k-points, 2 steps) to 17 s (120 k-points, 2 steps) on 16 vCPUs (AMD EPYC), summing to 56 s.", "r²SCAN+rVV10 single point with band energies, 3 runs (10 atoms, 120 k-points, spin-polarised): from 16 s (bands at 10 k-points) to 25 s (bands at 31 k-points) on 16 vCPUs, summing to 62 s.", "r²SCAN+rVV10 single point with band energies (10 atoms, 16 k-points, bands at 11 k-points, spin-polarised): 19 s on 4 vCPUs (AMD EPYC).", "r²SCAN+rVV10+SOC single point with band energies, 2 runs (10 atoms, 16 k-points): 70 s (bands at 11 k-points) and 6.6 min (with a search for the band edges over many further k-points) on 16 vCPUs (AMD EPYC).", "Together these used 3.0 vCPU-hours."]}}